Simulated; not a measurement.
{"formula": "AgBi2Se3Cl", "space_group": "P2_1/m", "property": "spin–orbit splittings at the band edges", "method": {"name": "r²SCAN with spin–orbit coupling", "program": "dft", "known_error": "In our tests on 11 semiconductors with no atom heavier than tellurium, r²SCAN's split-off energies were typically 5% under the measured ones (in Carrier and Wei, arXiv:cond-mat/0403409), while its gaps are usually too narrow, and its spin splittings have had only one test against measurement (Sakano et al., arXiv:1205.3005)."}, "notes": ["The bands, and so the gap, were made self-consistent with spin–orbit coupling, with no atom moved.", "The crystal has an inversion, which with time reversal keeps every level twofold, so no band's spins are split.", "Coordinates of k are in the reciprocal axes of the conventional cell.", "The remaining notes are on the crystal's structure and ground state.", "r²SCAN+rVV10 puts Cu's and Ag's filled d levels too high, so such a compound's gap is typically 0.6 to 1.1 eV too narrow, and can close.", "With spin–orbit coupling a gap in r²SCAN+rVV10 is usually too narrow, so it needn't be nearer the real one than the gap without."], "structure": {"cell": {"a": 8.025, "b": 4.105, "c": 11.145, "beta": 104.13}, "sites": [["Ag", "2e", 0.0488, 0.25, 0.4136], ["Bi", "2e", 0.1912, 0.25, 0.9329], ["Bi", "2e", 0.5334, 0.25, 0.3425], ["Se", "2e", 0.0458, 0.25, 0.151], ["Se", "2e", 0.2024, 0.25, 0.6649], ["Se", "2e", 0.69, 0.25, 0.5884], ["Cl", "2e", 0.5948, 0.25, 0.9021]], "relaxed_in": "r²SCAN+rVV10", "starting_structure": "a measured one from the Crystallography Open Database"}, "values": {"r²SCAN_gap_without_the_coupling_eV": 0.75, "r²SCAN_gap_with_the_coupling_eV": 0.52, "valence_top_at": "near k = (0.5, 0.17, 0)", "conduction_bottom_at": "zone-boundary point k = (0.5, 0, −0.5)", "valence_spin_splitting_meV": 0, "valence_spin_splitting_coefficient_α_eV_Å": 0, "conduction_spin_splitting_meV": 0, "conduction_spin_splitting_coefficient_α_eV_Å": 0}, "ground_state": {"method": "r²SCAN+rVV10", "program": "dft", "energy_above_hull_meV_per_atom": 0, "magnetic_order": "none"}, "notes_on_the_results": {"notes": ["Without the coupling, neither edge is a threefold level that lies clear of the other bands, so no split-off energy is given."]}, "run_times": {"this_property": ["r²SCAN single point (14 atoms, 30 k-points): 15 s on 4 vCPUs (AMD EPYC).", "r²SCAN single point (14 atoms, 120 k-points): 10 s on 16 vCPUs (AMD EPYC).", "r²SCAN single point with band energies, 2 runs (14 atoms, 70 k-points): 16 s (bands at 79 k-points) and 20 s (bands at 134 k-points) on 16 vCPUs (AMD EPYC).", "r²SCAN single point with band energies, 3 runs (14 atoms, 70 k-points): from 20 s (bands at 5 k-points) to 22 s (bands at 10 k-points) on 4 vCPUs (AMD EPYC), summing to 63 s.", "r²SCAN+SOC single point with band energies (14 atoms, 48 k-points, with a search for the band edges over many further k-points): 30 s on 16 vCPUs (AMD EPYC).", "Together these used 25 vCPU-minutes."]}}